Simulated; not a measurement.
{"formula": "CaY3In2", "space_group": "Pmma", "property": "electric field gradients and quadrupole couplings", "method": {"name": "r²SCAN", "program": "dft", "known_error": "In our tests on 74 crystals, none a known magnet or with a U, 83 quadrupole couplings lay typically 10% from the measured ones, but small ones can be far off, and in four salts with nearly degenerate d orbitals Fe's Mössbauer splittings were mostly 1.6 to 3 times too large."}, "notes": ["The gradients are for atoms at rest. Vzz is the tensor's principal value of largest size. A coupling is the size of eQVzz/h, for the isotope's tabulated quadrupole moment Q (Stone, IAEA, INDC(NDS)-0833, 2021). A site's number counts its element's sites in the structure's order.", "Spin–orbit coupling is left out, which can move the gradients at and beside In. In our tests it moved some heavy elements' by next to nothing, and Bi's in Bi₂Se₃ by over half.", "The gradients are those of the magnetic state, whose order, uneven filling of the orbitals or slight distortion can give a site a gradient or an asymmetry that the structure's symmetry forbids. Where it makes a site's atoms differ, the largest is given. An NQR line leaves out the hyperfine field of that order, which would split it.", "The remaining notes are on the crystal's structure and ground state.", "r²SCAN can give a metal moments that are too large, or that the real one lacks, and can choose the wrong order."], "caution": "Some of these results are doubtful; see the notes after them.", "values": {"sites": {"Ca": {"Vzz_1e21_V_per_m2": 0.42, "asymmetry": 0.81, "isotope": "43Ca", "quadrupole_coupling_size_MHz": 0.416, "highest_NQR_line_MHz": 0.083}, "Y1": {"Vzz_1e21_V_per_m2": -1.39, "asymmetry": 0.35}, "Y2": {"Vzz_1e21_V_per_m2": -3.44, "asymmetry": 0.01}, "Y3": {"Vzz_1e21_V_per_m2": -1.73, "asymmetry": 0.76}, "In1": {"Vzz_1e21_V_per_m2": 2.75, "asymmetry": 0.11, "Vzz_axis": "along a (towards a neighbouring Y)", "isotope": "115In", "quadrupole_coupling_size_MHz": 51.4, "highest_NQR_line_MHz": 8.56}, "In2": {"Vzz_1e21_V_per_m2": 3.21, "asymmetry": 0.47, "Vzz_axis": "along a (towards a neighbouring Y)", "isotope": "115In", "quadrupole_coupling_size_MHz": 59.9, "highest_NQR_line_MHz": 9.8}}}, "structure": {"cell": {"a": 6.824, "b": 5.386, "c": 9.388}, "sites": [["Ca", "2a", 0, 0, 0], ["Y", "2d", 0, 0.5, 0.5], ["Y", "2e", 0.25, 0, 0.3315], ["Y", "2f", 0.25, 0.5, 0.8324], ["In", "2e", 0.25, 0, 0.663], ["In", "2f", 0.25, 0.5, 0.1681]], "relaxed_in": "r²SCAN", "starting_structure": "a calculated one from the Alexandria database"}, "ground_state": {"method": "r²SCAN", "program": "dft", "energy_above_hull_meV_per_atom": 0, "magnetic_order": "antiferromagnetic"}, "notes_on_the_results": {"notes": ["By Löwdin's projections, In1's p orbital along the axis of Vzz holds 0.90 electrons, and the two across it 0.95 each on average; In2's p orbital along the axis of Vzz holds 0.91 electrons, and the two across it 0.97 each on average. These counts move charge from anions to cations, so they compare only between sites with like neighbours, and to about 0.03 electron. In our tests an imbalance of under 0.2 electron followed the gradient poorly.", "At Ca, Y1, Y2 and Y3, a coarser mesh of k-points may change the gradient by up to a quarter, or by 0.04 × 10²¹ V/m² where it is small.", "Where the asymmetry is near 1, Vzz's sign and axis say little."]}, "run_times": {"this_property": ["r²SCAN single point with electric field gradients, 2 runs (24 atoms, spin-polarised): 85 s (140 k-points) and 2.0 min (288 k-points) on 16 vCPUs (AMD EPYC).", "r²SCAN single point (24 atoms, 144 k-points, spin-polarised): 1.7 min on 16 vCPUs (AMD EPYC).", "Together these used 82 vCPU-minutes."]}}